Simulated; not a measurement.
{"formula": "K3Ta2BS11", "space_group": "Cc", "property": "electric field gradients and quadrupole couplings", "method": {"name": "r²SCAN+rVV10", "program": "dft", "known_error": "In our tests on 74 crystals, 83 quadrupole couplings of various elements lay typically 10% from the measured ones, and within 25% four times in five, though small ones can be far off."}, "notes": ["The gradients are for atoms at rest. Vzz is the tensor's principal value of largest size. A coupling is the size of eQVzz/h, for the isotope's tabulated quadrupole moment Q (Stone, IAEA, INDC(NDS)-0833, 2021). A site's number counts its element's sites in the structure's order.", "Spin–orbit coupling is left out, which can move the gradients at and beside Ta. In our tests it moved some heavy elements' by next to nothing, and Bi's in Bi₂Se₃ by over half.", "The remaining notes are on the crystal's structure and ground state.", "The gap in r²SCAN+rVV10 is typically 20 to 30% too narrow, by our tests."], "structure": {"cell": {"a": 14.075, "b": 12.497, "c": 9.463, "beta": 99.74}, "sites": [["K", "4a", 0, 0.0644, 0], ["K", "4a", 0.1233, 0.4097, 0.7427], ["K", "4a", 0.2636, 0.0804, 0.691], ["Ta", "4a", 0.1952, 0.2296, 0.2684], ["Ta", "4a", 0.3891, 0.2885, 0.0927], ["B", "4a", 0.479, 0.1757, 0.9058], ["S", "4a", 0.0395, 0.1637, 0.6842], ["S", "4a", 0.0938, 0.2976, 0.0534], ["S", "4a", 0.1018, 0.3617, 0.3966], ["S", "4a", 0.1294, 0.0808, 0.3343], ["S", "4a", 0.2057, 0.1981, 0.0147], ["S", "4a", 0.3026, 0.4094, 0.2326], ["S", "4a", 0.3013, 0.4529, 0.021], ["S", "4a", 0.3277, 0.2568, 0.4733], ["S", "4a", 0.3674, 0.167, 0.3082], ["S", "4a", 0.4085, 0.2905, 0.8345], ["S", "4a", 0.416, 0.0954, 0.0266]], "relaxed_in": "r²SCAN+rVV10", "starting_structure": "a guess, made by putting other elements into another crystal's structure, and relaxing or resizing it with learned potentials"}, "values": {"sites": {"K1": {"Vzz_1e21_V_per_m2": 0.77, "asymmetry": 0.41, "isotope": "39K", "quadrupole_coupling_size_MHz": 1.12, "highest_NQR_line_MHz": 0.574}, "K2": {"Vzz_1e21_V_per_m2": -1.6, "asymmetry": 0.58, "isotope": "39K", "quadrupole_coupling_size_MHz": 2.33, "highest_NQR_line_MHz": 1.23}, "K3": {"Vzz_1e21_V_per_m2": -1.48, "asymmetry": 0.69, "isotope": "39K", "quadrupole_coupling_size_MHz": 2.16, "highest_NQR_line_MHz": 1.16}, "Ta1": {"Vzz_1e21_V_per_m2": -9.22, "asymmetry": 0.08, "isotope": "181Ta", "quadrupole_coupling_size_MHz": 706, "highest_NQR_line_MHz": 151}, "Ta2": {"Vzz_1e21_V_per_m2": 9.12, "asymmetry": 0.53, "isotope": "181Ta", "quadrupole_coupling_size_MHz": 699, "highest_NQR_line_MHz": 146}, "B": {"Vzz_1e21_V_per_m2": 2.25, "asymmetry": 0.26, "Vzz_axis": "at 86° to its shortest bond (to S)", "isotope": "11B", "quadrupole_coupling_size_MHz": 2.2, "highest_NQR_line_MHz": 1.11}, "S1": {"Vzz_1e21_V_per_m2": -3.12, "asymmetry": 0.66, "isotope": "33S", "quadrupole_coupling_size_MHz": 5.23, "highest_NQR_line_MHz": 2.8}, "S2": {"Vzz_1e21_V_per_m2": 24.4, "asymmetry": 0.48, "isotope": "33S", "quadrupole_coupling_size_MHz": 40.9, "highest_NQR_line_MHz": 21.2}, "S3": {"Vzz_1e21_V_per_m2": 9.63, "asymmetry": 0.22, "isotope": "33S", "quadrupole_coupling_size_MHz": 16.2, "highest_NQR_line_MHz": 8.14}, "S4": {"Vzz_1e21_V_per_m2": -4.83, "asymmetry": 0.12, "isotope": "33S", "quadrupole_coupling_size_MHz": 8.11, "highest_NQR_line_MHz": 4.07}, "S5": {"Vzz_1e21_V_per_m2": 21.1, "asymmetry": 0.4, "isotope": "33S", "quadrupole_coupling_size_MHz": 35.3, "highest_NQR_line_MHz": 18.1}, "S6": {"Vzz_1e21_V_per_m2": 20.8, "asymmetry": 0.44, "isotope": "33S", "quadrupole_coupling_size_MHz": 34.9, "highest_NQR_line_MHz": 18.0}, "S7": {"Vzz_1e21_V_per_m2": 22.4, "asymmetry": 0.61, "isotope": "33S", "quadrupole_coupling_size_MHz": 37.6, "highest_NQR_line_MHz": 19.9}, "S8": {"Vzz_1e21_V_per_m2": 24.0, "asymmetry": 0.51, "isotope": "33S", "quadrupole_coupling_size_MHz": 40.3, "highest_NQR_line_MHz": 21.0}, "S9": {"Vzz_1e21_V_per_m2": 20.0, "asymmetry": 0.21, "isotope": "33S", "quadrupole_coupling_size_MHz": 33.6, "highest_NQR_line_MHz": 16.9}, "S10": {"Vzz_1e21_V_per_m2": -10.2, "asymmetry": 0.26, "isotope": "33S", "quadrupole_coupling_size_MHz": 17.1, "highest_NQR_line_MHz": 8.63}, "S11": {"Vzz_1e21_V_per_m2": -9.92, "asymmetry": 0.36, "isotope": "33S", "quadrupole_coupling_size_MHz": 16.7, "highest_NQR_line_MHz": 8.5}}}, "ground_state": {"method": "r²SCAN+rVV10", "program": "dft", "energy_above_hull_meV_per_atom": 7, "magnetic_order": "none"}, "notes_on_the_results": {"notes": ["By Löwdin's projections, B's p orbital along the axis of Vzz holds 0.66 electrons, and the two across it 0.83 each on average. These counts move charge from anions to cations, so they compare only between sites with like neighbours, and to about 0.03 electron. In our tests an imbalance of under 0.2 electron followed the gradient poorly."]}, "run_times": {"this_property": ["r²SCAN+rVV10 single point with electric field gradients (34 atoms, 48 k-points): 38 s on 16 vCPUs (Intel Xeon).", "r²SCAN+rVV10 single point (34 atoms, 48 k-points): 1.9 min on 16 vCPUs (Intel Xeon).", "Together these used 41 vCPU-minutes."]}}